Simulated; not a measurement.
{"formula": "Mo2Ir3B5", "space_group": "Imm2", "property": "surface energy and work function", "of": {"face": "(0 1 1)", "terminations": ["Mo, with B at 0.31 Å, Ir at 0.67 Å, B at 1.04 Å, Mo at 1.36 Å and B at 2.21 Å beneath it as cut", "Ir, with B at 0.32 Å, B at 0.52 Å, Ir at 0.85 Å and B at 1.14 Å beneath it as cut"]}, "method": {"name": "r²SCAN on a slab", "program": "dft", "known_error": "In our r²SCAN tests, work functions were 0.2 eV too low on average and up to 0.7 (37 faces of 16 crystals), and five elements' mean surface energies within 21% of measurement; compounds' are untested."}, "notes": ["The surface stress is rough: in our test on one face of a metal, it went from 0.8 to 1.9 N/m with the mesh and the thickness.", "The slab's two sides differ, so its energy and stress are their means, and any pair of numbers is in the order of the terminations.", "The slab is bare and stoichiometric. A learned potential (PET-OMat) chose its cut and starting positions, from which r²SCAN relaxed it, with its middle held. A reconstruction may have been missed, and no other thickness was tried.", "The values leave out spin–orbit coupling."], "values": {"mean_surface_energy_J_per_m2": 3.23, "work_function_eV": [4.98, 5.33], "mean_tensile_surface_stress_averaged_over_directions_N_per_m": 0.8, "outer_atoms_move_out_from_slab_middle_A": [{"Mo": -0.23}, {"Ir": -0.19}]}, "structure": {"cell": {"a": 2.884, "b": 15.646, "c": 4.699}, "sites": [["Mo", "4d", 0, 0.3484, 0], ["Ir", "2a", 0, 0, 0.4976], ["Ir", "4d", 0, 0.0941, -0.0009], ["B", "2b", 0, 0.5, 0.3402], ["B", "4d", 0, 0.2202, 0.1979], ["B", "4d", 0, 0.2211, 0.8007]], "relaxed_in": "r²SCAN", "starting_structure": "a calculated one, made by putting other elements into a structure from the Materials Project or the Crystallography Open Database and relaxing it with the learned potential PET-OMat", "slab": {"atoms": 30, "thickness_A": 13.5, "surface_cell": {"a": 2.88, "b": 8.29, "gamma": 80.0}}}, "ground_state": {"method": "r²SCAN", "program": "dft", "energy_above_hull_meV_per_atom": 0, "magnetic_order": "none"}, "notes_on_the_results": {"notes": ["The cut breaks 17.0 Mo–Ir (2.90 Å), 12.7 Mo–B (2.20 to 2.29 Å), 8.5 Ir–Ir (2.77 Å), 4.2 B–B (1.87 Å) and 4.2 Ir–B (2.18 Å) bonds per nm², for the two new faces together.", "Another cut of this face gives 3.16 J/m², as the mean of its two sides."]}, "run_times": {"this_property": ["The learned potential PET-OMat, first guess at the structure, which DFT may not use (10 atoms): 8 s on 4 vCPUs (AMD EPYC).", "The learned potential PET-OMat, screening and relaxations of candidate slabs, 4 runs (at most 112 atoms): from 36 s (1 face) to 5.3 min (13 faces) on 16 vCPUs, summing to 8.4 min.", "r²SCAN relaxation in a fixed cell, 6 runs (cell with vacuum): from 22 s (20 atoms, 104 k-points, 6 steps) to 2.4 min (30 atoms, 65 k-points, 8 steps) on 16 vCPUs, summing to 9.0 min.", "r²SCAN single point, 10 runs: from 21 s (20 atoms, 228 k-points, cell with vacuum) to 86 s (30 atoms, 114 k-points, cell with vacuum) on 16 vCPUs, summing to 9.1 min.", "Together these used 7.1 vCPU-hours.", "These runs were for 6 cuts of its faces together."]}}